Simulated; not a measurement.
{"property": "binding of a point defect to a dislocation", "host": "SiC", "host_structure": "zinc-blende", "dislocation": "30° Shockley partial", "burgers_vector": "1/6⟨112⟩, 1.78 Å long", "line": "⟨110⟩", "glide_plane": "{111}", "core": "Si core", "form": "glide set, with its core atoms paired along the line", "defect": "Ti in place of Si", "series": ["Substitutes for Si, and its vacancy, at the 30° Shockley partial (Si core) in 3C-SiC, by defect", "Ti in place of Si at the dislocations of 3C-SiC, by dislocation"], "definition": "The defect's energy in the perfect crystal less that at its best place found at the core, each over the same cell without it, so that a positive value means attraction. The defect is defined by the atoms added and removed, and may take any shape. The main value has the Fermi level at the middle of each method's own gap, and on each side the charge that HSE06 makes stable there, among those found. The cores' own bands keep their filling.", "cell": "A periodic cell of 576 atoms, 12.3 Å long along the line, has two straight dislocations of opposite sign, joined by a ribbon of intrinsic stacking fault. Each lies 15 Å from the nearest other, and the cell was strained to cancel its mean stress, except along the line. The two cores are chemically unlike. One dislocation takes the defect.", "method": "Plane-wave PAW DFT in our DFT code, at 0 K, with no vibrations or spin–orbit coupling. Every run has a cutoff of 330 eV (the middle of its fade, and below the program's default for many elements) and Gaussian smearing of 0.01 eV. r²SCAN relaxed the structures, at its own lattice. The values in HSE06 and a dielectric-dependent r²SCAN hybrid (15.3% exact exchange, which is 1/ε∞ in r²SCAN) are single points on those. Each supercell's energy follows our DFT code's search for lower electronic states, magnetic ones included. The reference is a perfect supercell of 576 atoms with the same length along the line. Forces are under 0.02 eV/Å, at the k-point (¼, ¼, ¼). Charged cells have Kumagai and Oba's correction, with r²SCAN's static permittivity (a mean of 9.8), and the two cells are aligned by the potential at the atoms farthest from the cores. A charge counts only where our own test finds its carriers bound to the defect, and not spread through the cell or along a core. A carrier that only a hybrid's own relaxation would trap is missed.", "search": "At the core the learned potential PET-MAD made 62 relaxations, from unlike sites and from random leaps. At each charge of the main search another learned potential relaxed 41 starts. DFT relaxed 21 structures: the lowest of those and some sites picked for their strain or bonding, and at other charges its own lowest and some with a bond opened. The perfect crystal was searched likewise, with 3 in DFT.", "known_errors": "This kind of calculation missed its small check against measurements. In Si, r²SCAN binds neutral O 44% and neutral B 90% more strongly than measured, and neutral Au 53% more weakly, though measurements average over sites. A weaker check of sites, mostly against images of nitride alloys, passed with 9 of 10: in eight cases in GaN, AlN and diamond (four from one experiment) r²SCAN puts the solute on the observed side of the core, as its size alone would, and in GaN it picks the dislocation that gathers more Al, but not the one that gathers more Mg. Binding energies in other hosts, and the charge levels, are unchecked. In 15 repeats, a cell with 1.8 times the atoms changed r²SCAN's binding by 0.025 eV (3%) on average, and by up to 0.08 eV (20%) for a charged dopant in GaAs. In 5, a longer line changed it by 0.016 eV (1%) on average. In 29 random cases, two searches from different seeds, one twice as wide and neither with exchanges of atoms, gave main values within 0.05 eV in 25. For a vacancy and an interstitial in SiC they differed by 0.6 and 0.7 eV (19 and 66%). In 6 cases the energy at some charge differed by over 0.1 eV, so the other charges and the levels are less sure. On 67 bindings in 14 semiconductors, r²SCAN in VASP differed by 0.024 eV (2%) on average, and at most by 0.18 eV (43%), for Cu in InP. That leaves out five in which VASP ended in another spin state, and those in which it gave no value. In 58 tests of r²SCAN, PBEsol and RPBE on small cells, these settings gave forces within 0.5% of those at 600 eV with the default cores.", "charge": {"at_the_core": 0, "in_the_perfect_crystal": 0}, "binding_energy_eV": {"r²SCAN": 0.64, "HSE06": 0.64, "dielectric-dependent r²SCAN hybrid": 0.66}, "agreement": "All find attraction. They span 0.02 eV, or 3% of their mean size.", "by_charge": {"+2": {"r²SCAN at the core": "3 C at 1.97–1.99 Å, 0.0 μB", "r²SCAN in the perfect crystal": "leaves holes in a band"}, "+1": {"r²SCAN at the core": "4 C at 2.02–2.06 Å, 1.0 μB", "r²SCAN in the perfect crystal": "not calculated"}, "0": {"r²SCAN at the core": "4 C at 2.02–2.07 Å, 0.0 μB", "r²SCAN in the perfect crystal": "4 C at 2.00 Å, 0.0 μB", "binding_eV": {"r²SCAN": 0.64, "HSE06": 0.64}}, "−2": {"r²SCAN at the core": "leaves electrons in a band", "r²SCAN in the perfect crystal": "leaves electrons in a band"}}, "charge_levels": {"about": "Transitions between the charges that count, in eV above the perfect crystal's valence edge, so with no shallow, hydrogen-like ones. HSE06 has only the charges that r²SCAN makes stable in or near its gap, at the core or in the crystal. The core's are given only within the window in which the clean core stays neutral, as judged by the clean array's bands and by opening a bond to trap two carriers.", "r²SCAN": {"crystal's_gap": 1.72, "in_the_perfect_crystal": "none found", "window": [0.49, 1.72], "at_the_core": "none found", "binding_eV_with_the_Fermi_level_at_the_window's_ends": [0.68, 0.64]}, "HSE06": {"crystal's_gap": 2.23, "in_the_perfect_crystal": "none found", "window": [0.77, 2.23], "at_the_core": {"+2/0": 0.86}, "binding_eV_with_the_Fermi_level_at_the_window's_ends": [0.82, 0.64]}}, "by_place": {"about": "r²SCAN's binding at each unlike place that it relaxed, with the charge 0 there and in the perfect crystal.", "columns": ["x from the core's middle (Å)", "y", "the clean site's volume (% over the crystal's)", "nearest atoms", "binding (eV)"], "rows": [[1.4, -2.1, 5.8, "4 C at 2.02–2.07 Å", 0.64], [-1.3, -2.0, 4.2, "4 C at 1.98–2.10 Å", 0.6], [2.5, 0.3, -2.1, "4 C at 2.01–2.08 Å", 0.59], [-0.7, 2.9, -4.6, "4 C at 1.98–2.01 Å", 0.11], [-7.9, 7.9, 0.1, "4 C at 2.00 Å", 0.0, "between the dislocations"], [0.0, 0.6, 11.9, "3 C at 1.95–2.00 Å", -0.34]]}, "structures_in_r²SCAN": {"about": "Of the main states. Atoms are given in Å from the guest, with z along the line, and at the core y normal to {111}. The crystal's nearest neighbours are 1.89 Å apart. A Löwdin charge depends on its basis, and suits only a comparison of the two places.", "clean_core": {"period_ang": 6.16, "in_6.16_ang_of_line": {"rings_of_3_4_5_or_7_atoms": {"5": 3}, "atoms_without_their_four_usual_neighbours": {"Si bonded to 3 C and 1 Si": 2}}, "shortest_and_longest_bonds_ang": {"Si–C": [1.84, 2.0], "Si–Si": [2.37, 2.37]}, "least_and_greatest_bond_angle_deg": [91, 124]}, "at_the_core": {"ang_from_the_core's_middle": 2.5, "side": "away from the extra half-plane (stretched)", "clean_site's_Voronoi_volume_percent_over_the_crystal's": 5.8, "clean_site's_neighbours": {"C": 4}, "electron's_potential_energy_at_the_clean_site_over_the_far_atoms'_eV": -0.3, "nearest_atoms": "4 C at 2.02–2.07 Å", "ang_off_its_site": 0.06, "host_atoms_that_moved_over_0.3_bonds": 0, "Lowdin_charge_e": 1.2, "moment_added_to_the_cell_muB": 0.0, "atoms": ["Ti 0.00 0.00 0.00", "C 0.25 1.97 0.35", "C 1.00 -0.73 -1.60", "C 1.04 -0.69 1.60", "C -1.92 -0.65 -0.40", "Si -2.79 0.00 1.09", "Si 1.17 2.50 -1.21", "Si 0.10 -0.02 3.08", "Si 0.94 -2.57 1.44", "Si 0.08 -0.04 -3.10", "Si -1.81 -2.54 -0.30", "Si 2.79 -0.06 -1.47", "Si -1.37 2.70 0.95", "Si 0.93 -2.60 -1.64", "Si 2.82 -0.05 1.62", "C -1.76 -0.59 2.72", "C 0.32 1.83 -2.75", "Si 1.22 2.52 1.87"]}, "in_the_perfect_crystal": {"nearest_atoms": "4 C at 2.00 Å", "ang_off_its_site": 0.0, "host_atoms_that_moved_over_0.3_bonds": 0, "Lowdin_charge_e": 1.16, "moment_added_to_the_cell_muB": 0.0, "relaxation_volume_from_the_cell's_pressure_ang3": 5.3, "atoms": ["Ti 0.00 0.00 0.00", "C 0.95 -0.67 -1.63", "C 0.95 -0.67 1.63", "C -1.89 -0.67 0.00", "C 0.00 2.00 0.00", "Si 0.00 0.00 3.10", "Si 0.00 0.00 -3.10", "Si -2.69 0.00 1.55", "Si -0.89 2.53 1.55", "Si -2.69 0.00 -1.55", "Si -0.89 2.54 -1.55", "Si -1.79 -2.53 0.00", "Si 1.79 2.53 0.00", "Si 0.90 -2.53 1.55", "Si 2.69 0.00 1.55", "Si 0.90 -2.53 -1.55", "Si 2.69 0.00 -1.55"]}}, "run_times": ["r²SCAN relaxation of the host alone in the dipole's cell, with a search for lower electronic states, in our DFT code (576 atoms): 290 s on 16 vCPUs (AMD EPYC).", "a search of a defect's sites and shapes, with the learned potential PET-MAD, 2 runs (576 atoms): 184 to 383 s each on 16 vCPUs (AMD EPYC).", "r²SCAN relaxation of the defect in the dipole's cell, with a search for lower electronic states, in our DFT code, 21 runs (576 atoms): 22 to 58 s each on one H100.", "relaxations with a learned potential, and not DFT, 7 runs (576 atoms): 6 to 13 s each on one shared H100.", "r²SCAN relaxation of the host after the guest has left, in the dipole's cell, with a search for lower electronic states, in our DFT code (576 atoms): 21 s on one H100.", "HSE06 single point of the defect in the dipole's cell, with a search for lower electronic states, in our DFT code, 2 runs (576 atoms): 36 to 39 s each on one H100.", "HSE06 single point of the host alone in the dipole's cell, with a search for lower electronic states, in our DFT code (576 atoms): 27 s on one H200.", "r²SCAN relaxation of carriers that the clean core traps, in the dipole's cell, with a search for lower electronic states, in our DFT code, 2 runs (576 atoms): 298 to 303 s each on 16 vCPUs (AMD EPYC).", "HSE06 single point of carriers that the clean core traps, in the dipole's cell, with a search for lower electronic states, in our DFT code (576 atoms): 28 s on one H200.", "dielectric-dependent r²SCAN hybrid single point of the defect in the dipole's cell, with a search for lower electronic states, in our DFT code (576 atoms): 43 s on one H100.", "dielectric-dependent r²SCAN hybrid single point of the host alone in the dipole's cell, with a search for lower electronic states, in our DFT code (576 atoms): 38 s on one H200.", "r²SCAN relaxation of the host alone in the perfect supercell, with a search for lower electronic states, in our DFT code (576 atoms): 245 s on 16 vCPUs (AMD EPYC).", "r²SCAN relaxation of the defect in the perfect supercell, with a search for lower electronic states, in our DFT code, 3 runs (576 atoms): 22 to 32 s each on one H100.", "HSE06 single point of the defect in the perfect supercell, with a search for lower electronic states, in our DFT code (576 atoms): 35 s on one H100.", "HSE06 single point of the host alone in the perfect supercell, with a search for lower electronic states, in our DFT code (576 atoms): 29 s on one H200.", "dielectric-dependent r²SCAN hybrid single point of the defect in the perfect supercell, with a search for lower electronic states, in our DFT code (576 atoms): 42 s on one H100.", "dielectric-dependent r²SCAN hybrid single point of the host alone in the perfect supercell, with a search for lower electronic states, in our DFT code (576 atoms): 36 s on one H200."]}